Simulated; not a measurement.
{"formula": "LaScMn2Si2C", "space_group": "Cm", "property": "Bader charges", "method": {"name": "r²SCAN, with Bader's analysis of the density", "program": "our DFT code", "known_error": "In our tests on over 100 crystals, our DFT code's and VASP's mean charges of an element differed by 0.01 e in the median, and by about 0.3 e at most, in perchlorates, where our DFT code's match a calculation with all the electrons."}, "notes": ["Sites are numbered by element in the order of the structure's list, and are given only where an element's atoms differ by 0.05 e or more.", "A Bader charge is not an oxidation state: in a salt it's usually smaller, and in an alloy it also counts how the atoms share the space.", "Our own script averages the atoms' charges, and gives any maximum of the density on a bond between two like atoms of a non-metal or metalloid to those atoms.", "Electrons between the atoms, as in an electride, count as an atom's unless the density has a maximum there.", "The remaining notes are on the crystal's structure and ground state.", "r²SCAN can give a metal moments that are too large, or that the real one lacks, and can choose the wrong order."], "values": {"mean_charges_e": {"La": 1.47, "Sc": 1.64, "Mn": 0.4, "Si": -1.1, "C": -1.72}, "charges_of_unlike_sites_e": {"Mn1": 0.38, "Mn2": 0.43, "Si1": -1.06, "Si2": -1.14}, "mean_basin_volumes_Å3": {"La": 20.4, "Sc": 11.9, "Mn": 13.1, "Si": 22.0, "C": 15.0}}, "structure": {"cell": {"a": 10.971, "b": 3.922, "c": 7.045, "beta": 129.14}, "sites": [["La", "2a", 0, 0, 0], ["Sc", "2a", 0.1304, 0, 0.5757], ["Mn", "2a", 0.3712, 0, 0.2131], ["Mn", "2a", 0.7756, 0, 0.3845], ["Si", "2a", 0.4296, 0, 0.6056], ["Si", "2a", 0.709, 0, 0.9697], ["C", "2a", 0.5825, 0, 0.3293]], "relaxed_in": "r²SCAN", "starting_structure": "a calculated one from the Open Quantum Materials Database"}, "ground_state": {"method": "r²SCAN", "program": "our DFT code", "energy_above_hull_meV_per_atom": 110, "magnetic_order": "ferrimagnetic"}, "run_times": {"this_property": ["Our DFT code, r²SCAN single point with Bader charges (7 atoms, 756 k-points, spin-polarised): 53 s on 16 vCPUs (AMD EPYC)."]}}